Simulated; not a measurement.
{"formula": "RhIr2Si2", "space_group": "P-3m1", "property": "orbital make-up of the electronic states", "method": {"name": "r²SCAN, with Löwdin's projections of the states", "program": "our DFT code", "known_error": "In our tests on 61 crystals, our DFT code and VASP agreed within 0.05 eV on a centre and 1 point on a share nine times in ten, but another choice of orbitals often changes a share by 10 to 60% of itself, and typically moves a centre by 0.1 eV, or by 0.3 for an early metal's d and 0.7 for a metal's p."}, "notes": ["Our DFT code projects the states on free atoms' orbitals, made orthogonal by Löwdin's method, and our own script averages over energy, so counts and shares are approximate.", "A shell's centre is the mean energy of the middle 80% of its filled states, over all its element's atoms, and its marks are the means around their 10% and 90% points. Its count includes its share of the bonds, so a formally empty shell has one too.", "Energies are from the Fermi level, and states are counted down to −12 eV, or −17 for Si 3p. A shell may have gaps between its marks, so its centre is a mean and needn't be a level. Weight in a distant band can pull a mark far out, and the centre too.", "Densities of states are of both spins, and are converged to about 5%, except beside narrow peaks and in dips. Those at the Fermi level are averaged over about 0.1 eV, so beside a steep edge they take in its tail.", "The rest of the states lies in shells that aren't named, such as most elements' outer s, or in no orbital, as between the atoms. Most metals' empty p shells aren't projected on, so their neighbours' counts and shares take in part of that weight.", "These states are calculated without spin–orbit coupling, which would split Ir 5d."], "structure": {"cell": {"a": 3.987, "c": 5.077}, "sites": [["Rh", "1a", 0, 0, 0], ["Ir", "2d", "1/3", "2/3", 0.3234], ["Si", "2d", "1/3", "2/3", 0.8002]], "relaxed_in": "r²SCAN", "starting_structure": "a calculated one from the Alexandria database"}, "values": {"filled_shells": {"Rh 4d": {"electrons_per_atom": 8.4, "centre_eV": -3.25, "lower_mark_eV": -6.5, "upper_mark_eV": -1.3}, "Ir 5d": {"electrons_per_atom": 8.1, "centre_eV": -3.62, "lower_mark_eV": -6.6, "upper_mark_eV": -1.4}, "Si 3p": {"electrons_per_atom": 2.7, "centre_eV": -5.3, "lower_mark_eV": -8.2, "upper_mark_eV": -2.0}}, "states_at_the_fermi_level_per_eV_per_atom": 0.2, "mean_states_per_eV_per_atom_in_ranges_from_the_fermi_level": {"−1.5 to 0 eV": 0.51, "−0.3 to 0 eV": 0.21, "0 to 0.3 eV": 0.19, "0 to 1.5 eV": 0.29}, "shares_at_the_fermi_level_percent": {"Ir 5d": 47, "Rh 4d": 18, "Si 3p": 16, "the rest": 19}, "states_at_the_fermi_level_per_eV_per_atom_of_its_element": {"Rh 4d": 0.17, "Ir 5d": 0.23, "Si 3p": 0.078}}, "ground_state": {"method": "r²SCAN", "program": "our DFT code", "energy_above_hull_meV_per_atom": 0, "magnetic_order": "none"}, "notes_on_the_results": {"notes": ["Within 1.5 eV of the Fermi level the density of states, per eV and atom and averaged over about 0.1 eV, is highest (1.13) at the lower end of that range. Within 1.5 eV of the Fermi level it is lowest (0.13) at +0.70 eV."]}, "run_times": {"this_property": ["Our DFT code, r²SCAN single point with density of states (5 atoms, 700 k-points, 4,693-point k-mesh for the density of states): 30 s on 4 vCPUs (AMD EPYC)."]}}